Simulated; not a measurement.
{"formula": "Y6CoIr", "space_group": "Pmc2_1", "property": "altermagnetism and spin splitting", "method": {"name": "r²SCAN", "program": "The DFT code and BoltzTraP2 26.3.1", "known_error": "Its classing of a given order agreed with a second analysis for all 137 antiferromagnets in our tests, and r²SCAN overstated the largest splitting by 40% in the one metal that we set against photoemission (Yang et al., arXiv:2405.12575)."}, "notes": ["The remaining notes are on the crystal's structure and ground state.", "r²SCAN puts the magnetic metals Cr, Fe and Co too low in energy beside many of their compounds, so one that has been made can seem unstable, most of all where that element is among its competing phases.", "r²SCAN can give a metal moments that are too large, or that the real one lacks, and can choose the wrong order."], "structure": {"cell": {"a": 9.387, "b": 6.409, "c": 7.141}, "sites": [["Y", "2a", 0, 0.1162, 0], ["Y", "2b", 0.5, 0.3843, 0.0825], ["Y", "4c", 0.1819, 0.4274, 0.3704], ["Y", "4c", 0.3144, 0.0712, 0.7177], ["Co", "2a", 0, 0.2899, 0.6573], ["Ir", "2b", 0.5, 0.2086, 0.4293]], "relaxed_in": "r²SCAN", "starting_structure": "a guess, made by putting other elements into another crystal's structure, and relaxing or resizing it with learned potentials"}, "values": {"is_altermagnet": true, "largest_spin_moment_within_a_sphere_μB": 1.05, "wave_type": "d", "mean_splitting_in_the_top_1_eV_of_filled_states_eV": 0.027, "mean_splitting_in_the_bottom_1_eV_of_empty_states_eV": 0.022, "largest_splitting_in_those_filled_states_eV": 0.133, "largest_spin_polarisation_of_a_current_percent": 25, "is_clearly_below_other_sorts_of_order": null, "best_other_order_less_best_altermagnet_meV_per_magnetic_atom": 4.7}, "ground_state": {"method": "r²SCAN", "program": "dft", "energy_above_hull_meV_per_atom": 18, "magnetic_order": "antiferromagnetic"}, "notes_on_the_results": {"notes": ["In the calculated order, spins are opposed in all of the Co–Co pairs at 4.47 Å and in all at 5.15 Å. The real crystal's pattern can be another.", "It is an altermagnet, of d-wave type. No translation or inversion takes one spin's atoms to the other's, but a twofold screw rotation does. So the two spins' bands are split, with a sign that changes across two surfaces through Γ. Of the orders that were searched, the best that isn't an altermagnet lies 6.2 meV per Co higher. That compares the best order of each sort on the structure and k-points of the search's rougher runs, and so leaves out what each gains by relaxing. The two oppose about the same shares of the near pairs of spins, so a list of orders by those shares may show them as one. An order that alternates from cell to cell is no altermagnet. For each of the 7 distinct ways to double the cell, the one that is most like this order was also run, with no atom moved from this order's own relaxed structure. The lowest of those, which alternates across the (100) planes, lies 4.7 meV per Co higher. The energy that is given for the best other order counts the lowest of the doubled cells too.", "The splittings leave out spin–orbit coupling, and are between each band and the same band of the other spin at its k-point. A mean splitting is over a mesh of 251 k-points that is skewed to keep off the planes where symmetry allows no splitting. The largest splitting found in the top 1 eV of the filled states is 0.13 eV, between −0.01 and +0.12 eV from the Fermi level, at a point near k = (0.34, 0.14, 0.35). Bands are paired in order of energy, which understates a splitting where they cross. By BoltzTraP2, at 300 K and with one relaxation time for both spins, a current is polarised by up to 25%, one way roughly along [0 3 2] and the other way roughly along [0 3 −2]. Here k is in the reciprocal axes of the conventional cell."]}, "run_times": {"this_property": ["r²SCAN single point with band energies (16 atoms, 240 k-points, bands at 125 k-points, spin-polarised): 2.7 min on 16 vCPUs (AMD EPYC).", "BoltzTraP2, band interpolation and Boltzmann transport for one spin (16 atoms, 13 bands, 144 irreducible k-points): 3 s on 16 vCPUs (AMD EPYC).", "r²SCAN single point, 8 runs (spin-polarised): from 98 s (16 atoms, 128 k-points) to 3.8 min (32 atoms, 64 k-points) on 16 vCPUs (AMD EPYC), summing to 20 min.", "Together these used 6.0 vCPU-hours."]}}